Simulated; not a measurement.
{"formula": "PdPt6Zn", "space_group": "P4/mmm", "property": "plasma frequency and Fermi velocity", "method": {"name": "r²SCAN", "program": "The DFT code and BoltzTraP2 26.3.1", "known_error": "In our tests on 28 metals, its plasma frequencies missed the measured ones by 13% in the median and were mostly too high, most of all in the magnets Fe and FeSn, at 1.7 and 2.6 times the measured."}, "notes": ["BoltzTraP2 interpolated the bands from 2700 irreducible k-points. The sums over the Fermi surface are at 300 K, without spin–orbit coupling. The plasma frequency is Drude's, unscreened. All electrons are taken to have one mean free path λ, which isn't calculated. Correlations that make electrons heavier are left out."], "values": {"plasma_frequency_eV": 5.68, "rms_fermi_velocity_1e5_m_per_s": 4.17, "resistivity_times_mean_free_path_1e-16_ohm_m2": 7.02, "lowest_plasma_frequency_eV": 5.22, "highest_plasma_frequency_eV": 5.89, "resistivity_times_mean_free_path_along_best_axis_1e-16_ohm_m2": 6.72, "resistivity_times_mean_free_path_along_worst_axis_1e-16_ohm_m2": 7.73}, "structure": {"cell": {"a": 3.918, "c": 7.795}, "sites": [["Pd", "1a", 0, 0, 0], ["Pt", "1c", 0.5, 0.5, 0], ["Pt", "1d", 0.5, 0.5, 0.5], ["Pt", "4i", 0, 0.5, 0.2553], ["Zn", "1b", 0, 0, 0.5]], "relaxed_in": "r²SCAN", "starting_structure": "a calculated one from the Alexandria database"}, "ground_state": {"method": "r²SCAN", "program": "dft", "energy_above_hull_meV_per_atom": 5, "magnetic_order": "none"}, "notes_on_the_results": {"notes": ["The plasma frequency is 5.89 eV in the ab plane and 5.22 along c, with a root mean square of 5.68. On their own k-mesh, these sums have 1.06 states per eV and atom at the Fermi level.", "The resistivity times λ is 6.72 × 10⁻¹⁶ Ω m² in the ab plane and 7.73 along c, with a harmonic mean of 7.02."]}, "run_times": {"this_property": ["r²SCAN single point with band energies, 2 runs (8 atoms, 384 k-points): 15 s (bands at 72 k-points) and 21 s (bands at 168 k-points) on 4 vCPUs (AMD EPYC).", "r²SCAN single point with band energies, 9 runs (8 atoms, 384 k-points): from 10 s (bands at 405 k-points) to 18 s (bands at 900 k-points) on 16 vCPUs (AMD EPYC), summing to 2.1 min.", "BoltzTraP2, band interpolation and Boltzmann transport, 5 runs (8 atoms, 8 bands): from 10 s (72 irreducible k-points) to 81 s (2,700 irreducible k-points) on 4 vCPUs (AMD EPYC), summing to 2.2 min.", "Together these used 45 vCPU-minutes."]}}